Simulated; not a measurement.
{"fragment": "CH3", "formula": "CH3", "face": "C49-TiSi₂(021)", "about": "Part of a network of reactions for the thermal atomic layer deposition of TiSi2 on itself. The slab was cut from the crystal at rev-vdW-DF2's lattice (a = 3.537, b = 13.585, c = 3.572 Å), and is 8.6 Å thick, with its lowest 56% of atoms held and Si outermost. In rev-vdW-DF2 it had the lowest surface energy, by only 0.1%, of 34 endings of 9 low-index faces that aren't polar, each in its smallest cell, at chemical potentials midway between those of the film's equilibria with its two neighbouring solids. In rev-vdW-DF2's tests of this slab with Cl, CO and an adatom, a finer k-mesh than the energies' moved an energy of adsorption by up to 0.010 eV (0.7%), a wider cell (where the site was the same) by 0.01 eV (0.8%), and more held layers by 0.04 eV (3.3%), where the percentages are of those energies' mean size. By rev-vdW-DF2's static energies this ending would take up more Si even at the film's Si-poor limit, so a lone fragment here binds to a face that would probably be partly covered. The solid TiSi2 of a cycle's reactions is the usual form, against which this one's static energy is -0.015 eV an atom in rev-vdW-DF2. The film is taken to be this form of the crystal, though it may grow in another, or be amorphous.", "method": "Plane-wave PAW DFT. rev-vdW-DF2 made the structures and vibrations, from starts that learned potentials proposed, and r²SCAN+rVV10, optB88-vdW and RPBE are single points on those structures. optB88-vdW is close kin to rev-vdW-DF2, so their agreement shows little, and RPBE has no dispersion, so it binds large fragments too weakly. A star marks what is adsorbed. Each fragment is alone in its cell on a clean face, where a film that grows is crowded and rough. Energies are electronic, with no zero-point energy unless they say so. The slab is Ti30Si60, with its lowest 50 atoms held, in a cell of 1.36 nm² by 25 Å, with a dipole correction. Its k-mesh is 2×2 shifted for structures and 3×3 for energies, which are extrapolated from a Gaussian smearing of 0.2 eV. Each energy had a search for lower electronic states. rev-vdW-DF2's also tested for a magnet, and the other methods have spin only where it found one. Free molecules and solids were relaxed in rev-vdW-DF2 too, in cells and meshes of their own, and each method has one cutoff for them and the slab. Atoms count as bonded within 1.22 times the sum of their covalent radii plus 0.1 Å, and hollows of different stacking aren't told apart. Wavenumbers are with the slab held still, so by the reduced mass the stretch of a bond to one of its atoms is too low, by up to about half where that atom is much the lighter.", "search": "The learned potential PET-MAD relaxed 32 starts, which were made by docking it at random sites. It then tried 16 changes to the lowest. Another learned potential relaxed 96 more starts. DFT relaxed 3 of the proposed structures.", "known_errors": ["Against 9 binding energies of H, O and small molecules on Ru, Rh and Ir, derived from measurements, the mean absolute error was 0.33 eV (29% of the mean size) in rev-vdW-DF2, 0.49 (43%) in r²SCAN+rVV10, 0.33 (29%) in optB88-vdW and 0.29 (25%) in RPBE. In rev-vdW-DF2, all of them were too strong. RPBE's error is mostly that of NH₃ and two alkanes, which it binds too weakly or not at all. In rev-vdW-DF2, 7 differences between them of over 0.2 eV (0.61 on average) were 25% off, and 100% had the right sign. So rev-vdW-DF2 missed our pass mark (0.2 eV and 25%, with differences under 50% off and 85% right in sign). Trends between faces are barely tested. No measured case had a halogen, a precursor or a large ligand, or was on Mo or a compound.", "A random 75 early fragments were searched again, about three times as hard and from another seed. In rev-vdW-DF2 that found a state over 0.1 eV lower (3% of a mean formation energy) in 6 of them, by at most 0.8 eV. The larger ones among them had had about 50 to 65 starts on PET-MAD, where later ones have 112."], "adsorption_energy_eV": {"reaction": "CH3(g) → CH3*", "unpaired_electrons_in_the_gas": 1, "rev-vdW-DF2": -2.7, "r²SCAN+rVV10": -2.68, "optB88-vdW": -2.64, "RPBE": -2.16, "range": "0.54 eV, 21% of their mean size (0.06 eV without RPBE)", "signs": "agree"}, "formation_energy_eV": {"reaction": "CH4(g) → CH3* + 0.5 H2(g)", "rev-vdW-DF2": -0.24, "r²SCAN+rVV10": -0.33, "optB88-vdW": -0.23, "RPBE": 0.21, "range": "0.54 eV, 214% of their mean size (0.10 eV without RPBE)", "signs": "differ, but only by RPBE's"}, "desorption": {"about": "Whole, by detailed balance with an ideal gas, assuming that every collision sticks with no barrier, on 15 sites a nm². It may react sooner. The adsorbate's atoms vibrate harmonically on a rigid slab, with imaginary modes and those under 50 cm⁻¹ raised to that, which understates the entropy of what is loosely bound.", "°C": [200, 300, 400], "rev-vdW-DF2_zero_point_change_on_adsorbing_eV": 0.15, "free_energy_of_adsorption_at_10_Pa_eV": {"rev-vdW-DF2": [-1.44, -1.19, -0.95], "r²SCAN+rVV10": [-1.41, -1.17, -0.93], "optB88-vdW": [-1.38, -1.13, -0.89], "RPBE": [-0.89, -0.65, -0.41]}, "log10_rate_constant_per_s": {"rev-vdW-DF2": [-11.0, -6.2, -2.9], "r²SCAN+rVV10": [-10.7, -6.0, -2.7], "optB88-vdW": [-10.3, -5.7, -2.4], "RPBE": [-5.2, -1.4, 1.2], "range": [5.8, 4.8, 4.1], "range_without_RPBE": [0.7, 0.5, 0.5]}}, "in_rev-vdW-DF2": {"bonded": "C to 1 Si; H to 1 Ti", "bonds_to_the_slab_Å": {"C1–Si(s)": [1.91], "H4–Ti(s)": [2.15]}, "own_bonds_Å": {"C1–H2": 1.1, "C1–H3": 1.1, "C1–H4": 1.13}, "bader_charge_e": -0.67, "bader_charges_e": {"C1": -0.72, "H2": 0.05, "H3": 0.05, "H4": -0.04}, "work_function_eV": {"clean": 4.95, "with_it": 4.7}, "d_band_centre_of_the_bonded_atoms_when_clean_eV": 1.01, "largest_move_of_a_slab_atom_Å": 0.19, "wavenumbers_cm-1": "148 185 197 520 712 774 1277 1310 1412 2668 2960 3028", "structure_Å": "C1 0.00 0.00 1.16; H2 0.54 -0.76 1.74; H3 -0.83 0.42 1.75; H4 0.73 0.85 1.07; Si(s) -0.71 -0.82 -0.42; Ti(s) 1.04 1.20 -1.03"}, "run_times": ["a search for a fragment's poses with the learned potential PET-MAD (94 atoms): 101 s on 16 vCPUs (Intel Xeon).", "relaxations with a learned potential, and not DFT (94 atoms): 10 s on one shared H100.", "rev-vdW-DF2 relaxation of a slab, 4 runs (90 to 94 atoms): 52 to 305 s each on 16 vCPUs (Intel Xeon).", "rev-vdW-DF2 single point on a slab, with a search for lower electronic states, 3 runs (90 to 94 atoms): 31 to 495 s each on 16 vCPUs (AMD EPYC, Intel Xeon).", "r²SCAN+rVV10 single point on a slab, with a search for lower electronic states, 2 runs (90 to 94 atoms): 119 to 145 s each on 16 vCPUs (AMD EPYC).", "optB88-vdW single point on a slab, with a search for lower electronic states, 2 runs (90 to 94 atoms): 33 to 116 s each on 16 vCPUs (AMD EPYC, Intel Xeon).", "RPBE single point on a slab, with a search for lower electronic states, 2 runs (90 to 94 atoms): 44 to 62 s each on 16 vCPUs (AMD EPYC, Intel Xeon).", "rev-vdW-DF2 force constants of an adsorbate by finite differences in the DFT code (94 atoms): 773 s on 16 vCPUs (Intel Xeon)."]}